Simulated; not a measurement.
{"formula": "LiFeGe2O6", "space_group": "C2/c", "property": "orbital make-up of the electronic states", "method": {"name": "r²SCAN+U (U = 2.5 eV on Fe), with Löwdin's projections of the states", "program": "our DFT code", "known_error": "In our tests on eleven compounds of Cr to Ni, VASP's U, which acts on other orbitals than our DFT code's, gave the d states 1 to 9 points more of the valence edge, in one made the lowest empty state another band's, and moved the d states' centre up by up to 0.4 eV and the anion's p down by up to 0.6 in the five where those were compared, while another choice of orbitals often changes a share by 10 to 60% of itself."}, "notes": ["Our DFT code projects the states on free atoms' orbitals, made orthogonal by Löwdin's method, and our own script averages over energy, so counts and shares are approximate.", "A shell's centre is the mean energy of the middle 80% of its filled states, over all its element's atoms, and its marks are the means around their 10% and 90% points. Its count includes its share of the bonds, so a formally empty shell has one too.", "What a shell has below the lowest energy that is counted, as in the 2s bands of N, O and F, is left out, so its count can be short.", "Energies are from the valence-band top, and states are counted down to −12 eV, or −17 for Ge 4s. A shell may have gaps between its marks, so its centre is a mean and needn't be a level. Weight in a distant band can pull a mark far out, and the centre too.", "The U lowers the filled states of the shell that it acts on and raises the empty ones, so these figures depend on its size.", "The shares of the highest filled and the lowest empty state are means over any states that are degenerate with them. Those within 0.3 eV can differ, since a flatter band nearby can outweigh that state.", "The rest of the states lies in shells that aren't named, such as most elements' outer s, or in no orbital, as between the atoms. Most metals' empty p shells aren't projected on, so their neighbours' counts and shares take in part of that weight.", "The remaining notes are on the crystal's structure and ground state.", "In our tests on oxides, the gap in r²SCAN with a U missed measured ones by 0.5 eV on average, and was about as often too wide as too narrow.", "r²SCAN+U can choose the wrong magnetic order, or give one to a crystal that really has none."], "caution": "The crystal's structure or ground state is in some doubt; see the notes after the results.", "values": {"filled_shells": {"Fe 3d": {"electrons_per_atom": 5.6, "centre_eV": -5.54, "lower_mark_eV": -6.9, "upper_mark_eV": -1.7}, "Ge 4s": {"electrons_per_atom": 0.5, "centre_eV": -7.51, "lower_mark_eV": -8.5, "upper_mark_eV": -4.9}, "Ge 4p": {"electrons_per_atom": 1.0, "centre_eV": -4.38, "lower_mark_eV": -6.5, "upper_mark_eV": -2.2}, "O 2p": {"electrons_per_atom": 5.1, "centre_eV": -2.65, "lower_mark_eV": -6.1, "upper_mark_eV": -0.7}}, "shares_within_0.3_eV_of_the_valence_band_top_percent": {"O 2p": 84, "Fe 3d": 12, "Ge 4p": 1, "the rest": 2}, "shares_within_0.3_eV_of_the_conduction_band_bottom_percent": {"Fe 3d": 90, "O 2p": 7, "Ge 4s": 1, "Ge 4p": 1, "the rest": 1}, "shares_of_the_highest_filled_state_percent": {"O 2p": 85, "Fe 3d": 12, "Ge 4p": 1, "the rest": 2}, "shares_of_the_lowest_empty_state_percent": {"Fe 3d": 88, "O 2p": 4, "Ge 4s": 4, "Ge 4p": 1, "the rest": 3}}, "structure": {"cell": {"a": 9.68, "b": 8.848, "c": 5.223, "beta": 102.96}, "sites": [["Li", "4e", 0, 0.2361, 0.25], ["Fe", "4e", 0, 0.6019, 0.25], ["Ge", "8f", 0.2009, 0.0921, 0.7812], ["O", "8f", 0.1124, 0.4183, 0.1263], ["O", "8f", 0.1226, 0.2534, 0.63], ["O", "8f", 0.1402, 0.0639, 0.0735]], "relaxed_in": "r²SCAN+U (U = 2.5 eV on Fe)", "starting_structure": "a calculated one from the Materials Project"}, "ground_state": {"method": "r²SCAN+U", "program": "our DFT code", "energy_above_hull_meV_per_atom": 13, "magnetic_order": "antiferromagnetic"}, "notes_on_the_results": {"notes": ["The remaining notes are on the crystal's structure and ground state.", "Another structure of this formula, a measured one (COD 9013617) in space group P2_1/c, lies 5 meV per atom below the crystal."]}, "run_times": {"this_property": ["Our DFT code, r²SCAN+U single point with density of states (20 atoms, 80 k-points, 891-point k-mesh for the density of states, spin-polarised): 2.0 min on 16 vCPUs (AMD EPYC)."]}}